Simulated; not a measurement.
{"formula": "Rb3TeS2", "space_group": "P-62m", "property": "band gap", "method": {"name": "HSE06, without phonons or spin–orbit coupling, but for the values that name the coupling", "program": "dft", "known_error": "In our tests on 150 semiconductors to which it gave 1 to 4 eV, HSE06 missed the measured gap by 0.3 eV on average, and was up to about 1 eV too narrow in ionic ones."}, "notes": ["The change that spin–orbit coupling makes to the gap is from HSE06 made self-consistent with it.", "In our tests on 16 gaps under 4 eV, HSE06 with the coupling was 0.2 eV narrower than measured on average, and it can be 1 eV narrower in an ionic crystal."], "values": {"band_gap_eV": 1.26, "gap_type": "indirect", "valence_top_at": "Γ", "conduction_bottom_at": "A", "least_direct_gap_eV": 1.78, "least_direct_gap_at": "A", "band_gap_with_spin_orbit_eV": 1.03, "least_direct_gap_with_spin_orbit_eV": 1.79}, "structure": {"cell": {"a": 9.24, "c": 6.233}, "sites": [["Rb", "3f", 0.3388, 0, 0], ["Rb", "3g", 0.6246, 0, 0.5], ["Te", "2e", 0, 0, 0.2779], ["S", "4h", "1/3", "2/3", 0.1723]], "relaxed_in": "r²SCAN+rVV10", "starting_structure": "a calculated one from the Open Quantum Materials Database"}, "ground_state": {"method": "r²SCAN+rVV10", "program": "dft", "energy_above_hull_meV_per_atom": 42, "band_gap_eV": 0.77, "band_gap_with_spin_orbit_eV": 0.58, "magnetic_order": "none"}, "run_times": {"this_property": ["HSE06 single point with band energies, 2 runs (12 atoms): 10 s (12 k-points, bands at 1 k-point) and 43 s (45 k-points, bands at 4 k-points) on 16 vCPUs.", "HSE06+SOC single point with band energies (12 atoms, 12 k-points, bands at 1 k-point): 45 s on 16 vCPUs (AMD EPYC).", "Together these used 26 vCPU-minutes."]}}